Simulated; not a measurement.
{"formula": "La2Cu2O2TeS", "space_group": "P4mm", "property": "point defect", "of": {"defect": "Pr on La's site", "site": ["La", "1b", 0.5, 0.5, 0.2725]}, "method": {"name": "HSE06 supercell at one k-point, with the atoms held where r²SCAN left them after a search in PBEsol, and corrected for its size, with the 4f electrons of Pr held in the core, as many as Pr³⁺ has", "program": "VASP 6.6.1, with our DFT code for the band gap and the permittivities, and pydefect 0.10.1 for the correction", "known_error": "This sort of defect wasn't checked systematically, but donors' levels deeper than 0.1 eV were 0.3 eV from measured ones on average, and anion vacancies' 0.5 eV; any level at which the 4f shell of Pr gains or loses an electron is missing, and so is any charge that needs one."}, "notes": ["An electron that might trap itself beside it wasn't sought. Only the nearest neighbours are listed, so longer bonds may be left out.", "The remaining notes are on the crystal's structure and ground state.", "r²SCAN puts Cu's and Ag's filled d levels too high, so such a compound's gap is typically 0.6 to 1.1 eV too narrow, and can close.", "With spin–orbit coupling a gap in r²SCAN is usually too narrow, so it needn't be nearer the real one than the gap without."], "caution": "Some of these results are doubtful; see the notes after them.", "structure": {"cell": {"a": 4.075, "c": 9.011}, "sites": [["La", "1a", 0, 0, 0], ["La", "1b", 0.5, 0.5, 0.2725], ["Cu", "2c", 0.5, 0, 0.6798], ["O", "2c", 0.5, 0, 0.1371], ["Te", "1a", 0, 0, 0.488], ["S", "1b", 0.5, 0.5, 0.8194]], "relaxed_in": "r²SCAN", "starting_structure": "a calculated one from the Open Quantum Materials Database"}, "values": {"host_band_gap_eV": 2.3, "stable_charges": [0], "transition_levels": []}, "ground_state": {"method": "r²SCAN", "program": "our DFT code", "energy_above_hull_meV_per_atom": 25, "magnetic_order": "none"}, "notes_on_the_results": {"notes": ["Charges from +2 to −2 were calculated, in a supercell of 64 atoms whose images lie 11.5 Å apart. There, at one mean-value k-point, away from Γ, VASP relaxed 14 defect structures with PBEsol, and then, with r²SCAN, the best at each charge that the defect held. A relaxation stops, often at its first step in the second functional, once it is predicted to gain under 4 meV more in the first or 8 meV in the second, and that gain is counted. One that runs out of steps may have up to 50 meV left. The size correction (after Kumagai and Oba) uses a static permittivity of 17 to 23 by axis. Of two sites it is on the one that is lowest at a charge of 0, by 0.03 eV in PBEsol. Its other charges were started only there, and on another site its levels may differ.", "VASP then ran HSE06 on one of the defect's structures and on the perfect cell, with the atoms held. Those are the states that were stable in r²SCAN or might become so, and the hybrid hasn't tested any other charge. The valence-band top is the perfect cell's highest level, moved by r²SCAN's step from its k-point to the true top, and the gap of 2.3 eV is HSE06's by our DFT code. These values leave out spin–orbit coupling, which narrows the ground state's gap by 0.13 eV.", "The defect is neutral at every Fermi level, with no level found in the gap. No positive state was found to be stable in the gap. No negative state was found to be stable in the gap.", "Counting from the valence-band top, the study from r²SCAN's energies, in the same gap, has no level in the gap.", "At a charge of 0, it has 4 O at 2.36 Å, where La had 4 O at 2.37 Å.", "The 4f electrons of Pr are held in the core, so any band edge, level or trapping that they would bring is left out. Much of the conduction-band bottom lies on La, whose 4f levels r²SCAN misplaces, so the defect's levels are less sure than usual."]}, "run_times": {"this_property": ["Our DFT code, r²SCAN single point (8 atoms, 64 k-points): 10 s on 4 vCPUs (AMD EPYC).", "Our DFT code, HSE06 single point with band energies (8 atoms, 64 k-points, bands at 1 k-point): 45 s on 16 vCPUs (AMD EPYC).", "Our DFT code, r²SCAN single point with band energies (8 atoms, 128 k-points, bands at 4 k-points): 12 s on 4 vCPUs (AMD EPYC).", "Our DFT code, r²SCAN DFPT Γ-point phonons, permittivity and Born charges with their ground state (8 atoms, 100 k-points, 324-point k-mesh for the density and further k-points of its own for the field's response): 37 s on 16 vCPUs (AMD EPYC).", "pydefect, finite-size charge corrections, 11 runs: 2 to 3 s each on 4 vCPUs, summing to 27 s.", "Its runs, timed or not, include those on the perfect crystal, and the semilocal search for the defect's structures."]}}